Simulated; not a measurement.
{"series": "on hydroxylated monoclinic HfO₂(001), with 7.6 bridging OH per nm²: first a precursor of Zr binds at O–H and loses NMe₂ as HNMe₂; and in this step the grafted group loses NMe₂ as HNMe₂ to another O–H", "what_changes": "the rest of the precursor", "about": "These values are gathered from the members' own records, and the series may have further members that aren't given here. A pair of members is compared in the methods that have both. The methods disagree on it if two put it in opposite orders, each by more than any stated margin, and it's otherwise too close to tell if one is within that margin. Signs are counted likewise. A percentage is null where the mean size is within the margin. Agreement between methods doesn't show that they're right.", "quantities": [{"quantity": "the reaction energy, in eV", "methods_and_checks": ["Plane-wave PAW DFT on slabs in VASP 6.6.1, with no zero-point terms. A learned potential proposed the structures, r²SCAN+rVV10 converged them, and any other method is a single point on those. This sort of step missed our check against measurements. Against 4 measured apparent activation energies, of silanes with silica's OH and of water with Al–CH₃, with zero-point terms added, r²SCAN+rVV10 was off by 0.27 eV on average (31% of their mean size), and too low in 2. On the same structures the error was 0.26 eV (30%) in HSE06-D3(BJ), 0.28 eV (33%) in rev-vdW-DF2, 0.48 eV (56%) in RPBE. Of 5 differences over 0.3 eV between those cases, r²SCAN+rVV10 had the right sign in 3, and was off by 0.45 eV (55%) on average. One reference was measured in supercritical CO₂, and one is our slope through two measured rates. No barrier of a metal precursor, or on a nitride, was checked. As a rough test of energies, one molecule's ligand exchanges in r²SCAN+rVV10 released this share of a whole cycle's measured heat, which includes the film's condensation: 72% for Al₂O₃. These checks, and any counts of repeated searches, are from calculations in our DFT code, another code. On our DFT code's structures for 81 cases, VASP's barriers and energies differed from that code's by a mean 0.016 eV in r²SCAN+rVV10 (1.4% of their mean size), by 0.009 eV or less in HSE06-D3(BJ) and RPBE (under 1%), and by 0.031 eV in rev-vdW-DF2 (3%). In the 38 quickest of 64 cases that were repeated whole, r²SCAN+rVV10's values differed by a median 0.013 eV (1%). But three of those searches ended with another path or site, and had values up to fourfold, or 1.5 eV, apart. RPBE has no dispersion term, so can put a state that dispersion binds, as it does a large adsorbed molecule, far too high. The methods' agreement is therefore also counted without it."], "members": [{"member": "Zr(NMe₂)₄", "r²SCAN+rVV10": 0.53, "HSE06-D3(BJ)": 0.45, "rev-vdW-DF2": 0.4, "RPBE": -0.65}, {"member": "ZrCp(NMe₂)₃", "r²SCAN+rVV10": 0.22, "HSE06-D3(BJ)": 0.06, "rev-vdW-DF2": 0.06, "RPBE": -1.54}], "agreement": {"margin": 0.03, "all methods but RPBE": {"on_each_member's_sign": {"agree": 2, "disagree": 0}, "on_each_pair's_order": {"agree": 1, "disagree": 0}}, "all methods": {"on_each_member's_sign": {"agree": 0, "disagree": 2}, "on_each_pair's_order": {"agree": 1, "disagree": 0}}, "HSE06-D3(BJ) against r²SCAN+rVV10": {"on_each_member's_sign": {"agree": 2, "disagree": 0}, "on_each_pair's_order": {"agree": 1, "disagree": 0}, "mean_difference": -0.12, "mean_absolute_difference_as_percent_of_the_mean_size": 32.0, "mean_absolute_difference_in_changes_between_members_as_percent_of_their_mean_size": 25.8}, "rev-vdW-DF2 against r²SCAN+rVV10": {"on_each_member's_sign": {"agree": 2, "disagree": 0}, "on_each_pair's_order": {"agree": 1, "disagree": 0}, "mean_difference": -0.145, "mean_absolute_difference_as_percent_of_the_mean_size": 38.7, "mean_absolute_difference_in_changes_between_members_as_percent_of_their_mean_size": 9.7}, "RPBE against r²SCAN+rVV10": {"on_each_member's_sign": {"agree": 0, "disagree": 2}, "on_each_pair's_order": {"agree": 1, "disagree": 0}, "mean_difference": -1.47, "mean_absolute_difference_as_percent_of_the_mean_size": 392.0, "mean_absolute_difference_in_changes_between_members_as_percent_of_their_mean_size": 187.1}}}]}